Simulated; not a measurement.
{"formula": "CsSn3Br7", "space_group": "C2/m", "property": "spin–orbit splittings at the band edges", "method": {"name": "r²SCAN with spin–orbit coupling", "program": "dft", "known_error": "In our tests on 11 semiconductors with no atom heavier than tellurium, r²SCAN's split-off energies were typically 5% under the measured ones (in Carrier and Wei, arXiv:cond-mat/0403409), while its gaps are usually too narrow, and its spin splittings have had only one test against measurement (Sakano et al., arXiv:1205.3005)."}, "notes": ["The bands, and so the gap, were made self-consistent with spin–orbit coupling, with no atom moved.", "The crystal has an inversion, which with time reversal keeps every level twofold, so no band's spins are split.", "Coordinates of k are in the reciprocal axes of the conventional cell.", "The remaining notes are on the crystal's structure and ground state.", "The gap of a halide in r²SCAN+rVV10 is typically 25 to 35% too narrow, by our tests."], "values": {"r²SCAN_gap_without_the_coupling_eV": 2.13, "r²SCAN_gap_with_the_coupling_eV": 2.04, "valence_top_at": "near k = (0.17, 0, 0.04)", "conduction_bottom_at": "near k = (0, 0.4, 0.5)", "valence_spin_splitting_meV": 0, "valence_spin_splitting_coefficient_α_eV_Å": 0, "conduction_spin_splitting_meV": 0, "conduction_spin_splitting_coefficient_α_eV_Å": 0}, "structure": {"cell": {"a": 9.383, "b": 10.805, "c": 7.336, "beta": 103.14}, "sites": [["Cs", "2a", 0, 0, 0], ["Sn", "2b", 0, 0.5, 0], ["Sn", "4h", 0, 0.2749, 0.5], ["Br", "2c", 0, 0, 0.5], ["Br", "4i", 0.3459, 0, 0.3086], ["Br", "8j", 0.1842, 0.3017, 0.2187]], "relaxed_in": "r²SCAN+rVV10", "starting_structure": "a calculated one from the Alexandria database"}, "ground_state": {"method": "r²SCAN+rVV10", "program": "dft", "energy_above_hull_meV_per_atom": 58, "magnetic_order": "none"}, "notes_on_the_results": {"notes": ["Without the coupling, neither edge is a threefold level that lies clear of the other bands, so no split-off energy is given."]}, "run_times": {"this_property": ["r²SCAN single point, 2 runs (11 atoms): 16 s (36 k-points) and 33 s (120 k-points) on 4 vCPUs (Intel Xeon).", "r²SCAN single point with band energies, 2 runs (11 atoms, 36 k-points): 8 s (bands at 50 k-points) and 20 s (bands at 72 k-points) on 16 vCPUs.", "r²SCAN single point with band energies, 2 runs (11 atoms, 36 k-points): 18 s (bands at 11 k-points) and 25 s (bands at 26 k-points) on 4 vCPUs (Intel Xeon).", "r²SCAN+SOC single point with band energies (11 atoms, 36 k-points, with a search for the band edges over many further k-points): 17 s on 16 vCPUs (AMD EPYC).", "Together these used 18 vCPU-minutes."]}}